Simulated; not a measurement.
{"formula": "UPuRuPd", "space_group": "F-43m", "property": "orbital make-up of the electronic states", "method": {"name": "r²SCAN, with Löwdin's projections of the states", "program": "our DFT code", "known_error": "In our tests on 61 crystals, our DFT code and VASP agreed within 0.05 eV on a centre and 1 point on a share nine times in ten, but another choice of orbitals often changes a share by 10 to 60% of itself, and typically moves a centre by 0.1 eV, or by 0.3 for an early metal's d and 0.7 for a metal's p."}, "notes": ["Our DFT code projects the states on free atoms' orbitals, made orthogonal by Löwdin's method, and our own script averages over energy, so counts and shares are approximate.", "A shell's centre is the mean energy of the middle 80% of its filled states, over all its element's atoms, and its marks are the means around their 10% and 90% points. Its count includes its share of the bonds, so a formally empty shell has one too.", "Energies are from the Fermi level, and states are counted down to −12 eV, or −17 for U 6d and Pu 6d. A shell may have gaps between its marks, so its centre is a mean and needn't be a level. Weight in a distant band can pull a mark far out, and the centre too.", "In reality the 5f states of U and Pu are much changed by spin–orbit coupling and by correlation, which are left out, so their figures are only a rough guide.", "Densities of states are of both spins, and are converged to about 5%, except beside narrow peaks and in dips. Those at the Fermi level are averaged over about 0.1 eV, so beside a steep edge they take in its tail.", "The rest of the states lies in shells that aren't named, such as most elements' outer s, or in no orbital, as between the atoms. Most metals' empty p shells aren't projected on, so their neighbours' counts and shares take in part of that weight.", "The d shells of U and Pu are wide enough to take in part of the neighbours' states, so their weight in the filled states and at the Fermi level can be too high.", "The remaining notes are on the crystal's structure and ground state.", "A partly filled 5f shell has several states in r²SCAN, and a calculation can end in one that is up to 0.1 eV per atom above the lowest, with another gap and another ranking of the magnetic orders. In our tests, r²SCAN's volumes for metals with moments on plutonium ran from 6% too small to 10% too large.", "The ground state's moments on plutonium are the spins alone, without the orbital moments that spin–orbit coupling brings. The real moments on plutonium, and their order, may be quite different, and in many such metals they vanish.", "r²SCAN can give a metal moments that are too large, or that the real one lacks, and can choose the wrong order."], "caution": "The crystal's structure or ground state is in some doubt; see the notes after the results.", "values": {"filled_shells": {"U 6d": {"electrons_per_atom": 2.9, "centre_eV": -2.62, "lower_mark_eV": -4.8, "upper_mark_eV": -0.8}, "U 5f": {"electrons_per_atom": 2.9, "centre_eV": -1.29, "lower_mark_eV": -3.3, "upper_mark_eV": -0.3}, "Pu 6d": {"electrons_per_atom": 2.5, "centre_eV": -2.77, "lower_mark_eV": -4.8, "upper_mark_eV": -0.7}, "Pu 5f": {"electrons_per_atom": 5.4, "centre_eV": -1.22, "lower_mark_eV": -2.6, "upper_mark_eV": -0.5}, "Ru 4d": {"electrons_per_atom": 7.1, "centre_eV": -2.35, "lower_mark_eV": -4.4, "upper_mark_eV": -1.0}, "Pd 4d": {"electrons_per_atom": 9.0, "centre_eV": -3.84, "lower_mark_eV": -4.8, "upper_mark_eV": -1.6}}, "states_at_the_fermi_level_per_eV_per_atom": 0.48, "mean_states_per_eV_per_atom_in_ranges_from_the_fermi_level": {"−1.5 to 0 eV": 1.71, "−0.3 to 0 eV": 0.62, "0 to 0.3 eV": 1.45, "0 to 1.5 eV": 2.35}, "shares_at_the_fermi_level_percent": {"Pu 5f": 37, "U 5f": 27, "Ru 4d": 14, "Pu 6d": 6, "U 6d": 5, "Pd 4d": 3, "the rest": 8}, "states_at_the_fermi_level_per_eV_per_atom_of_its_element": {"U 6d": 0.1, "U 5f": 0.51, "Pu 6d": 0.12, "Pu 5f": 0.7, "Ru 4d": 0.26, "Pd 4d": 0.053}}, "structure": {"cell": {"a": 6.523}, "sites": [["U", "4a", 0, 0, 0], ["Pu", "4c", 0.25, 0.25, 0.25], ["Ru", "4d", 0.75, 0.75, 0.75], ["Pd", "4b", 0.5, 0.5, 0.5]], "relaxed_in": "r²SCAN", "starting_structure": "a calculated one from the Open Quantum Materials Database"}, "ground_state": {"method": "r²SCAN", "program": "our DFT code", "energy_above_hull_meV_per_atom": 97, "magnetic_order": "antiferromagnetic"}, "notes_on_the_results": {"notes": ["Within 1.5 eV of the Fermi level the density of states, per eV and atom and averaged over about 0.1 eV, is highest (3.59) at +0.75 eV. It stays above half of that from +0.23 to +1.38 eV. Within 1.5 eV of the Fermi level it is lowest (0.41) at −0.05 eV.", "The remaining notes are on the crystal's structure and ground state.", "DFT can miss strong correlation in the 5f bands of uranium and plutonium, so the real states at the Fermi level may be quite different.", "Spin–orbit coupling takes the ground state's density of states at the Fermi level from 0.48 to 0.57 per eV per atom."]}, "run_times": {"this_property": ["Our DFT code, r²SCAN single point with density of states (8 atoms, 384 k-points, 1,960-point k-mesh for the density of states, spin-polarised): 85 s on 16 vCPUs (Intel Xeon)."]}}